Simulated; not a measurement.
{"series": "3.61 guests per nm² at the asymmetric 52.2° boundary (3 -4 0)/(2 -11 10) (Σ75) of Ir (fcc)", "what_changes": "the guest", "about": "These values are gathered from the members' own records, and the series may have further members that aren't given here. A pair of members is compared in the methods that have both. The methods disagree on it if two put it in opposite orders, each by more than any stated margin, and it's otherwise too close to tell if one is within that margin. Signs are counted likewise. A percentage is null where the mean size is within the margin. Agreement between methods doesn't show that they're right.", "quantities": [{"quantity": "the added specific resistance at 300 K, in fΩ m²", "methods_and_checks": ["Plane-wave DFT, of one flat boundary in a small repeat, which r²SCAN relaxed from learned potentials' proposals. Clean, it has about 0.59 fΩ m² in r²SCAN. A resistance is from the Landauer transmission, and leaves out the perfect crystals' ballistic one. We found no usable measurement of what a known amount of an impurity adds to a boundary's resistance. On elemental metals' clean boundaries this method missed its lab check, as in earlier studies, since real polycrystals resisted up to several times as much. These energies haven't been compared with measurements."], "members": [{"member": "C", "r²SCAN": 0.08, "PBEsol": 0.08, "LAK": 0.081, "PBEsol+SOC": 0.073}, {"member": "Cl", "note": "The host has changed its form, which the added resistance includes. With the guests taken out again, r²SCAN relaxes it to 5.16 eV a repeat above the clean form, where it has 0.723 fΩ m² against the clean form's 0.587. Fewer than two of the independent searches ended on a form that r²SCAN puts within 0.03 J/m² of this one, so a lower one may well exist.", "r²SCAN": 0.166, "PBEsol": 0.15, "LAK": 0.184, "PBEsol+SOC": 0.151}, {"member": "F", "note": "The host has changed its form, which the added resistance includes. With the guests taken out again, r²SCAN relaxes it to 4.92 eV a repeat above the clean form, where it has 0.606 fΩ m² against the clean form's 0.587.", "r²SCAN": 0.137, "PBEsol": 0.12, "LAK": 0.151, "PBEsol+SOC": 0.124}, {"member": "H", "r²SCAN": 0.003, "PBEsol": 0.002, "LAK": 0.003, "PBEsol+SOC": 0.002}, {"member": "N", "note": "The host has changed its form, which the added resistance includes. With the guests taken out again, r²SCAN relaxes it to 0.56 eV a repeat above the clean form, where it has 0.613 fΩ m² against the clean form's 0.587.", "r²SCAN": 0.133, "PBEsol": 0.129, "LAK": 0.139, "PBEsol+SOC": 0.119}, {"member": "O", "note": "The host has changed its form, which the added resistance includes. With the guests taken out again, r²SCAN relaxes it to 1.99 eV a repeat above the clean form, where it has 0.613 fΩ m² against the clean form's 0.587.", "r²SCAN": 0.098, "PBEsol": 0.083, "LAK": 0.113, "PBEsol+SOC": 0.089}, {"member": "S", "note": "The host has changed its form, which the added resistance includes. With the guests taken out again, r²SCAN relaxes it to 3.91 eV a repeat above the clean form, where it has 0.663 fΩ m² against the clean form's 0.587.", "r²SCAN": 0.118, "PBEsol": 0.106, "LAK": 0.131, "PBEsol+SOC": 0.108}], "agreement": {"margin": 0.009, "all methods": {"on_each_member's_sign": {"agree": 6, "disagree": 0, "too_close_to_tell": 1}, "on_each_pair's_order": {"agree": 18, "disagree": 0, "too_close_to_tell": 3}}, "PBEsol against r²SCAN": {"on_each_member's_sign": {"agree": 6, "disagree": 0, "too_close_to_tell": 1}, "on_each_pair's_order": {"agree": 19, "disagree": 0, "too_close_to_tell": 2}, "mean_difference": -0.00929, "mean_absolute_difference_as_percent_of_the_mean_size": 8.8, "mean_absolute_difference_in_changes_between_members_as_percent_of_their_mean_size": 14.4}, "LAK against r²SCAN": {"on_each_member's_sign": {"agree": 6, "disagree": 0, "too_close_to_tell": 1}, "on_each_pair's_order": {"agree": 19, "disagree": 0, "too_close_to_tell": 2}, "mean_difference": 0.00957, "mean_absolute_difference_as_percent_of_the_mean_size": 9.1, "mean_absolute_difference_in_changes_between_members_as_percent_of_their_mean_size": 14.1}, "PBEsol+SOC against r²SCAN": {"on_each_member's_sign": {"agree": 6, "disagree": 0, "too_close_to_tell": 1}, "on_each_pair's_order": {"agree": 20, "disagree": 0, "too_close_to_tell": 1}, "mean_difference": -0.00986, "mean_absolute_difference_as_percent_of_the_mean_size": 9.4, "mean_absolute_difference_in_changes_between_members_as_percent_of_their_mean_size": 9.4}}}, {"quantity": "the segregation energy from the bulk, in eV for each guest, which favours the boundary if negative", "methods_and_checks": ["Plane-wave DFT, of one flat boundary in a small repeat, which r²SCAN relaxed from learned potentials' proposals. Clean, it has about 0.59 fΩ m² in r²SCAN. A resistance is from the Landauer transmission, and leaves out the perfect crystals' ballistic one. We found no usable measurement of what a known amount of an impurity adds to a boundary's resistance. On elemental metals' clean boundaries this method missed its lab check, as in earlier studies, since real polycrystals resisted up to several times as much. These energies haven't been compared with measurements."], "members": [{"member": "C", "r²SCAN": -1.93, "PBEsol": -1.81, "RPBE": -1.69}, {"member": "Cl", "note": "The host has changed its form, which the added resistance includes. With the guests taken out again, r²SCAN relaxes it to 5.16 eV a repeat above the clean form, where it has 0.723 fΩ m² against the clean form's 0.587. Fewer than two of the independent searches ended on a form that r²SCAN puts within 0.03 J/m² of this one, so a lower one may well exist.", "r²SCAN": -3.79, "PBEsol": -3.48, "RPBE": -3.51}, {"member": "F", "note": "The host has changed its form, which the added resistance includes. With the guests taken out again, r²SCAN relaxes it to 4.92 eV a repeat above the clean form, where it has 0.606 fΩ m² against the clean form's 0.587.", "r²SCAN": -2.79, "PBEsol": -2.76, "RPBE": -2.63}, {"member": "H", "r²SCAN": -0.93, "PBEsol": -0.84, "RPBE": -0.82}, {"member": "N", "note": "The host has changed its form, which the added resistance includes. With the guests taken out again, r²SCAN relaxes it to 0.56 eV a repeat above the clean form, where it has 0.613 fΩ m² against the clean form's 0.587.", "r²SCAN": -1.98, "PBEsol": -2.07, "RPBE": -1.88}, {"member": "O", "note": "The host has changed its form, which the added resistance includes. With the guests taken out again, r²SCAN relaxes it to 1.99 eV a repeat above the clean form, where it has 0.613 fΩ m² against the clean form's 0.587.", "r²SCAN": -2.32, "PBEsol": -2.5, "RPBE": -2.18}, {"member": "S", "note": "The host has changed its form, which the added resistance includes. With the guests taken out again, r²SCAN relaxes it to 3.91 eV a repeat above the clean form, where it has 0.663 fΩ m² against the clean form's 0.587.", "r²SCAN": -2.98, "PBEsol": -2.85, "RPBE": -2.67}], "agreement": {"margin": 0.1, "all methods": {"on_each_member's_sign": {"agree": 7, "disagree": 0}, "on_each_pair's_order": {"agree": 19, "disagree": 0, "too_close_to_tell": 2}}, "PBEsol against r²SCAN": {"on_each_member's_sign": {"agree": 7, "disagree": 0}, "on_each_pair's_order": {"agree": 19, "disagree": 0, "too_close_to_tell": 2}, "mean_difference": 0.0586, "mean_absolute_difference_as_percent_of_the_mean_size": 5.7, "mean_absolute_difference_in_changes_between_members_as_percent_of_their_mean_size": 17.4}, "RPBE against r²SCAN": {"on_each_member's_sign": {"agree": 7, "disagree": 0}, "on_each_pair's_order": {"agree": 19, "disagree": 0, "too_close_to_tell": 2}, "mean_difference": 0.191, "mean_absolute_difference_as_percent_of_the_mean_size": 8.0, "mean_absolute_difference_in_changes_between_members_as_percent_of_their_mean_size": 9.3}}}]}